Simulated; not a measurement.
{"reaction": "Ge2H6 → GeH2 + GeH4", "what": "Reductive elimination of H–GeH3 from digermane, in the gas", "ligands": {"GeH3": "germyl"}, "about": "Each species is calculated as one uncharged molecule in vacuum, in its lowest form found, whatever its form in a real solid, liquid or vapour. Molecules are chosen to fill series, and some have never been made.", "series": ["Reductive elimination of H–X from GeH3X, in the gas"], "method": {"program": "The DFT code, in Gaussian basis sets, with all electrons and scalar relativity (X2C).", "structures": "Shapes, conformers and spins were searched with the learned potential OrbMol-v2. The lowest few of each spin were then relaxed in PBE0-D3(BJ), which also gave the harmonic vibrations. That used x2c-TZVPPall on C and H, and the energies' basis on other atoms.", "energies": "Single points on those structures, each with a search for lower electronic states, in x2c-TZVPPall (quadruple zeta from K on) with added diffuse functions, and with no counterpoise correction. Open shells are unrestricted, and so is a singlet where that lowers it. Each species has the spin that is lowest in ωB97M-V, which is the main method. ωB97M(2) is a double hybrid.", "CCSD(T)": "On restricted Hartree–Fock orbitals, in x2c-TZVPPall, plus MP2's change on going to x2c-QZVPPall with added diffuse functions. Hf to Hg instead have cc-pwCVTZ-PP and cc-pwCVQZ-PP, with core potentials. The valence is correlated, with any shells just under it, and the rest is frozen. It isn't extrapolated to a complete basis.", "thermal_terms": "An ideal gas at 1 bar, of rigid rotors with PBE0-D3(BJ)'s unscaled harmonic vibrations. The entropy of modes under about 100 cm⁻¹ is damped by Grimme's formula. Only one conformer counts, so entropies and free energies of floppy molecules are rough. All the methods share these terms, and the spin–orbit shift.", "charges_and_bond_orders": "Intrinsic charges and spin populations come from the DFT code's own form of intrinsic atomic orbitals, and bond orders are Wiberg–Mayer indices in similar orbitals.", "spin_orbit_coupling": "Only degenerate radicals' first-order lowering is counted, from their PBE0 orbitals, or for a free atom from the DFT code's built-in PBE atom."}, "check_against_measurements": "This reaction counts as unchecked, as the check had too few cases like it. On 16 measured enthalpies of reductive elimination (of H2, CH4, SiH4 or a halogen, mostly from groups 13 and 14), ωB97M-V is off by a mean of 11 kJ/mol (3.7%), and passes the marks that were set beforehand.", "check_of_the_search": "Of 139 random reactions that were searched again, with 2.5 times the effort and other random starts, 0 of 263 species and 2 of 32 saddles came out over 4 kJ/mol lower. The largest fall in a barrier was 41 kJ/mol (13%). The reaction enthalpies moved by a mean of 0.1 kJ/mol (0.04%). That leaves out 1 whose repeat hadn't ended.", "products_less_reactants": {"enthalpy_at_298_K_kJ_per_mol": {"ωB97M-V": 168.9, "PBE0-D3(BJ)": 189.2, "r²SCAN-D4": 193.3, "ωB97M(2)": 180.3, "CCSD(T)": 177.0}, "agreement": "The 5 values agree on its sign. They span 24 kJ/mol, or 14% of ωB97M-V's.", "its_parts_kJ_per_mol": {"ωB97M-V electronic energy": 179.9, "spin–orbit shift": 0.0, "PBE0-D3(BJ) zero-point energy": -14.9, "heating to 298 K": 4.0}, "PBE0-D3(BJ)_entropy_at_298_K_J_per_mol_K": 139, "ωB97M-V_Gibbs_energy_at_1_bar_kJ_per_mol": {"298 K": 128, "500 K": 99, "700 K": 72}, "D3(BJ)_dispersion's_part_of_PBE0's_value_kJ_per_mol": 5.7}, "barrier": {"path": "One step, in the reactant's spin, in which a hydrogen moves from the centre to the ligand, which leaves. No other mechanism was searched, and one may be faster.", "no_result": "The learned potential OrbMol-v2 found a saddle point, but neither PBE0-D3(BJ) nor ωB97M-V gave one from it that joins these reactants and products. That doesn't show that there is none."}, "species": [{"species": "Ge2H6", "name": "digermane", "formula": "H6Ge2", "spin": "singlet", "starts_relaxed": {"by the learned potential": 16, "by DFT, until clearly higher": 4}, "in_PBE0-D3(BJ)": {"bonds_to_the_centre": [{"ligand": "H", "count": 3, "distances_Å": {"Ge–H": 1.528}, "bond_order": 0.97, "relaxed_force_constant_N_per_m": 267, "ligand's_intrinsic_charge_e": -0.07}, {"ligand": "GeH3", "count": 1, "distances_Å": {"Ge–Ge": 2.407}, "bond_order": 1.0, "relaxed_force_constant_N_per_m": 157, "ligand's_intrinsic_charge_e": 0.0}], "angles_degrees": {"Ge–Ge–H": [110], "H–Ge–H": [109]}, "centre's_charge_e": {"intrinsic": 0.21, "Bader": 1.01}, "dipole_moment_D": 0.0, "highest_filled_level_eV": -8.16, "orbital_gap_eV": 7.85, "zero_point_energy_kJ_per_mol": 121.1, "entropy_at_298_K_J_per_mol_K": 299, "strongest_harmonic_infrared_bands_[cm⁻¹,km/mol]": [[359, 33], [755, 451], [893, 123], [2136, 152], [2154, 460]], "atoms_Å": "Ge 0.000 0.000 0.000; H 0.716 -0.755 -1.120; H -1.397 0.384 -0.487; H -0.142 -0.933 1.202; Ge 1.244 1.969 0.609; H 1.383 2.902 -0.593; H 2.642 1.585 1.092; H 0.530 2.723 1.731"}}, {"species": "GeH2", "name": "germylene", "formula": "H2Ge", "spin": "singlet", "spins_tried": ["singlet", "triplet"], "starts_relaxed": {"by the learned potential": 18, "by DFT, until clearly higher": 6}, "in_PBE0-D3(BJ)": {"bonds_to_the_centre": [{"ligand": "H", "count": 2, "distances_Å": {"Ge–H": 1.589}, "bond_order": 0.99, "relaxed_force_constant_N_per_m": 214, "ligand's_intrinsic_charge_e": -0.1}], "angles_degrees": {"H–Ge–H": [91]}, "centre's_charge_e": {"intrinsic": 0.2, "Bader": 0.81}, "dipole_moment_D": 0.24, "highest_filled_level_eV": -6.96, "orbital_gap_eV": 3.93, "zero_point_energy_kJ_per_mol": 28.4, "entropy_at_298_K_J_per_mol_K": 220, "strongest_harmonic_infrared_bands_[cm⁻¹,km/mol]": [[932, 56], [1906, 318], [1917, 357]], "atoms_Å": "Ge 0.000 0.000 0.000; H 1.074 0.072 -1.170; H 0.936 -0.985 0.825"}}, {"species": "GeH4", "name": "germane", "formula": "H4Ge", "smiles": "[GeH4]", "spin": "singlet"}], "run_times": ["search over shapes, conformers and spins, with the learned potential OrbMol-v2, 3 runs (3 to 8 atoms): 14 to 25 s each on 4 vCPUs (AMD EPYC).", "PBE0-D3(BJ) relaxations and vibrations, in the DFT code, 3 runs (3 to 8 atoms): 26 to 252 s each on 4 vCPUs (AMD EPYC).", "single points in four functionals, with PBE0's charges and bond orders, in the DFT code, 3 runs (3 to 8 atoms): 13 to 56 s each on 4 vCPUs (AMD EPYC).", "CCSD(T) in a triple-zeta basis, and MP2 in a quadruple-zeta one, in the DFT code (8 atoms): 24 s on 8 vCPUs (AMD EPYC).", "CCSD(T) in a triple-zeta basis, and MP2 in a quadruple-zeta one, in the DFT code, 2 runs (3 to 5 atoms): 5 to 12 s each on 4 vCPUs (AMD EPYC).", "search for the saddle point, with the learned potential OrbMol-v2 (8 atoms): 86 s on 4 vCPUs (AMD EPYC).", "PBE0-D3(BJ) saddle search and vibrations, in the DFT code (8 atoms): 142 s on 4 vCPUs (AMD EPYC).", "ωB97M-V saddle search, relaxations and vibrations, in the DFT code (8 atoms): 376 s on 4 vCPUs (AMD EPYC)."]}